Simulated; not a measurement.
{"formula": "Nb3Cr3N", "space_group": "Fd-3m", "property": "surface energy and work function", "of": {"face": "(1 1 0)", "terminations": ["half a plane of Cr, with 2 Nb at 0.28 Å beneath it as cut", "half a plane of Cr, with Nb2Cr3N at 1.28 Å beneath it as cut"]}, "method": {"name": "r²SCAN on a slab", "program": "dft", "known_error": "In our r²SCAN tests on four faces of Fe and Ni, work functions were 0.25 to 1.0 eV too low, and Fe's mean surface energy matched measurement; other magnets' are untested."}, "notes": ["Those differ slightly, which adds to the error of any difference between the runs, and can by itself fail a check.", "The surface stress is rough: in our test on one face of a metal, it went from 0.8 to 1.9 N/m with the mesh and the thickness.", "The moments are sizes, for each element's outermost atoms, however deep those lie. Each is within a sphere whose radius is about 0.4 of its atom's shortest bond, so a change in that bond at the face changes the value by that alone.", "The cut leaves half of one plane on each side, and a face that ends in a whole plane can have very different values.", "The cut breaks 23.7 Nb–Cr (2.78 to 2.92 Å), 21.5 Nb–Nb (3.01 to 3.12 Å), 10.8 Cr–Cr (2.45 to 2.56 Å) and 6.5 Nb–N (2.17 Å) bonds per nm², for the two new faces together.", "The slab's two sides differ, so its energy and stress are their means, and any pair of numbers is in the order of the terminations.", "The slab is bare and stoichiometric. A learned potential (PET-OMat) chose its cut and starting positions, from which r²SCAN relaxed it, with its middle held. A reconstruction may have been missed, and no other thickness was tried.", "The remaining notes are on the crystal's structure and ground state.", "r²SCAN can give a metal moments that are too large, or that the real one lacks, and can choose the wrong order.", "r²SCAN puts the magnetic metals Cr, Fe and Co too low in energy beside many of their compounds, so this crystal's energy above the hull may be too high."], "caution": "Some of these results are doubtful; see the notes after them.", "structure": {"origin_choice": 2, "cell": {"a": 11.461}, "sites": [["Nb", "48f", 0.4326, 0.125, 0.125], ["Cr", "16c", 0, 0, 0], ["Cr", "32e", 0.2039, 0.2039, 0.2039], ["N", "16d", 0.5, 0.5, 0.5]], "relaxed_in": "r²SCAN", "starting_structure": "a calculated one from the Materials Project", "slab": {"atoms": 84, "thickness_A": 12.2, "surface_cell": {"a": 8.1, "b": 11.46, "gamma": 90.0}}}, "values": {"mean_surface_energy_J_per_m2": 2.57, "work_function_eV": [3.84, 3.86], "mean_tensile_surface_stress_averaged_over_directions_N_per_m": 0.6, "outer_atoms_move_out_from_slab_middle_A": [{"Cr": 0.16}, {"Cr": 0.15}], "moment_within_spheres_of_topmost_atoms_μB": [{"Cr": 3.41}, {"Cr": 3.55}], "their_moment_within_spheres_in_the_crystal_μB": [{"Cr": 0.97}, {"Cr": 0.97}]}, "ground_state": {"method": "r²SCAN", "program": "dft", "energy_above_hull_meV_per_atom": 107, "magnetic_order": "ferrimagnetic"}, "notes_on_the_results": {"notes": ["The slab was started in the crystal's magnetic order, and no other was tried, but the spins of some Cr atoms near a face turned over.", "Another cut of this face gives 2.58 J/m², as the mean of its two sides."]}, "run_times": {"this_property": ["The learned potential PET-OMat, first guess at the structure, which DFT may not use (28 atoms): 6 s on 4 vCPUs (AMD EPYC).", "The learned potential PET-OMat, screening and relaxations of candidate slabs, 4 runs: from 64 s (at most 96 atoms, 1 face) to 2.3 min (at most 113 atoms, 2 faces) on 16 vCPUs, summing to 6.5 min.", "r²SCAN relaxation in a fixed cell (56 atoms, 25 k-points, spin-polarised, cell with vacuum, 8 steps): 32 min on 16 vCPUs (AMD EPYC).", "r²SCAN single point (56 atoms, 49 k-points, spin-polarised, cell with vacuum): 10 min on 16 vCPUs (AMD EPYC).", "r²SCAN single point, 2 runs (28 atoms, spin-polarised): 2.5 min (490 k-points) and 4.6 min (560 k-points) on 16 vCPUs (AMD EPYC).", "r²SCAN relaxation in a fixed cell, 4 runs (spin-polarised, cell with vacuum): from 8.0 min (56 atoms, 25 k-points, 9 steps) to 46 min (84 atoms, 20 k-points, 8 steps) on 16 vCPUs (Intel Xeon), summing to 81 min.", "r²SCAN single point, 5 runs (spin-polarised): from 4.2 min (56 atoms, 49 k-points, cell with vacuum) to 19 min (84 atoms, 35 k-points, cell with vacuum) on 16 vCPUs (Intel Xeon), summing to 43 min.", "Together these used 48 vCPU-hours.", "These runs were for 5 cuts of its faces together."]}}